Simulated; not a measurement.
{"formula": "Sr2AlSbTe5", "space_group": "Cmc2_1", "property": "band gap", "method": {"name": "HSE06, without phonons or spin–orbit coupling, but for the values that name the coupling", "program": "dft", "known_error": "In our tests on 150 semiconductors to which it gave 1 to 4 eV, HSE06 missed the measured gap by 0.3 eV on average, and was up to about 1 eV too narrow in ionic ones."}, "notes": ["HSE06's band edges were sought on its k-mesh, at points where the ground state's bands lie at or near their edges, and where its own levels pointed to a narrower gap. So a place that symmetry doesn't fix is usually taken from those bands, and is only rough.", "The change that spin–orbit coupling makes to the gap is from HSE06 made self-consistent with it.", "In our tests on 16 gaps under 4 eV, HSE06 with the coupling was 0.2 eV narrower than measured on average, and it can be 1 eV narrower in an ionic crystal.", "Coordinates of k are in the reciprocal axes of the conventional cell."], "values": {"band_gap_eV": 1.48, "gap_type": "indirect", "valence_top_at": "near k = (0.22, 1, 0)", "conduction_bottom_at": "Γ", "least_direct_gap_eV": 1.83, "least_direct_gap_at": "Γ", "band_gap_with_spin_orbit_eV": 1.37, "least_direct_gap_with_spin_orbit_eV": 1.64}, "structure": {"cell": {"a": 4.372, "b": 19.714, "c": 13.8}, "sites": [["Sr", "4a", 0, 0.1125, 0], ["Sr", "4a", 0, 0.1264, 0.3609], ["Al", "4a", 0, 0.4395, 0.2542], ["Sb", "4a", 0, 0.2086, 0.656], ["Te", "4a", 0, 0.0403, 0.646], ["Te", "4a", 0, 0.2843, 0.0069], ["Te", "4a", 0, 0.3129, 0.3184], ["Te", "4a", 0, 0.3545, 0.6786], ["Te", "4a", 0, 0.4952, 0.9157]], "relaxed_in": "r²SCAN+rVV10", "starting_structure": "a calculated one from the Alexandria database"}, "ground_state": {"method": "r²SCAN+rVV10", "program": "dft", "energy_above_hull_meV_per_atom": 20, "band_gap_eV": 1.25, "band_gap_with_spin_orbit_eV": 1.17, "magnetic_order": "none"}, "run_times": {"this_property": ["HSE06 single point with band energies (18 atoms, 24 k-points, bands at 5 k-points): 49 s on 32 vCPUs (AMD EPYC).", "HSE06 single point with band energies (18 atoms, 10 k-points, bands at 2 k-points): 43 s on 16 vCPUs (AMD EPYC).", "HSE06+SOC single point with band energies (18 atoms, 10 k-points, bands at 2 k-points): 3.3 min on 32 vCPUs (AMD EPYC).", "Together these used 2.4 vCPU-hours."]}}